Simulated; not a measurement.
{"formula": "BaAg2P2", "space_group": "I4/mmm", "property": "electric field gradients and quadrupole couplings", "method": {"name": "r²SCAN", "program": "dft", "known_error": "In our tests on 74 crystals, 83 quadrupole couplings of various elements lay typically 10% from the measured ones, and within 25% four times in five, though small ones can be far off."}, "notes": ["The gradients are for atoms at rest. Vzz is the tensor's principal value of largest size. A coupling is the size of eQVzz/h, for the isotope's tabulated quadrupole moment Q (Stone, IAEA, INDC(NDS)-0833, 2021)."], "caution": "Some of these results are doubtful; see the notes after them.", "structure": {"cell": {"a": 4.529, "c": 10.424}, "sites": [["Ba", "2a", 0, 0, 0], ["Ag", "4d", 0, 0.5, 0.25], ["P", "4e", 0, 0, 0.39]], "relaxed_in": "r²SCAN", "starting_structure": "a calculated one from the Open Quantum Materials Database"}, "values": {"sites": {"Ba": {"Vzz_1e21_V_per_m2": 1.25, "asymmetry": 0.0, "Vzz_axis": "along c", "isotope": "137Ba", "quadrupole_coupling_size_MHz": 7.12, "highest_NQR_line_MHz": 3.56}, "Ag": {"Vzz_1e21_V_per_m2": -0.42, "asymmetry": 0.0}, "P": {"Vzz_1e21_V_per_m2": 10.2, "asymmetry": 0.0}}}, "ground_state": {"method": "r²SCAN", "program": "dft", "energy_above_hull_meV_per_atom": 66, "magnetic_order": "none"}, "notes_on_the_results": {"notes": ["At Ag and P, a coarser mesh of k-points may change the gradient by up to a quarter, or by 0.04 × 10²¹ V/m² where it is small."]}, "run_times": {"this_property": ["r²SCAN single point with electric field gradients, 2 runs (5 atoms): 20 s (1,728 k-points) and 33 s (3,888 k-points) on 4 vCPUs (Intel Xeon)."]}}